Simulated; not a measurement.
{"formula": "RhGaGe", "space_group": "Ima2", "property": "electric field gradients and quadrupole couplings", "method": {"name": "r²SCAN", "program": "dft", "known_error": "In our tests on 74 crystals, 83 quadrupole couplings of various elements lay typically 10% from the measured ones, and within 25% four times in five, though small ones can be far off."}, "notes": ["The gradients are for atoms at rest. Vzz is the tensor's principal value of largest size. A coupling is the size of eQVzz/h, for the isotope's tabulated quadrupole moment Q (Stone, IAEA, INDC(NDS)-0833, 2021)."], "caution": "Some of these results are doubtful; see the notes after them.", "structure": {"cell": {"a": 5.453, "b": 5.849, "c": 5.887}, "sites": [["Rh", "4a", 0, 0, 0], ["Ga", "4b", 0.25, 0.1536, 0.3447], ["Ge", "4b", 0.25, 0.66, 0.159]], "relaxed_in": "r²SCAN", "starting_structure": "a calculated one from the Alexandria database"}, "values": {"sites": {"Rh": {"Vzz_1e21_V_per_m2": -3.66, "asymmetry": 0.18}, "Ga": {"Vzz_1e21_V_per_m2": -6.73, "asymmetry": 0.41, "Vzz_axis": "at 36° to its shortest bond (to Rh)", "isotope": "69Ga", "quadrupole_coupling_size_MHz": 27.8, "highest_NQR_line_MHz": 14.3}, "Ge": {"Vzz_1e21_V_per_m2": -5.3, "asymmetry": 0.87, "isotope": "73Ge", "quadrupole_coupling_size_MHz": 25.1, "highest_NQR_line_MHz": 3.92}}}, "ground_state": {"method": "r²SCAN", "program": "dft", "energy_above_hull_meV_per_atom": 132, "magnetic_order": "none"}, "notes_on_the_results": {"notes": ["By Löwdin's projections, Ga's p orbital along the axis of Vzz holds 0.74 electrons, and the two across it 0.61 each on average. These counts move charge from anions to cations, so they compare only between sites with like neighbours, and to about 0.03 electron. In our tests an imbalance of under 0.2 electron followed the gradient poorly.", "At Rh and Ge, a coarser mesh of k-points may change the gradient by up to a quarter, or by 0.04 × 10²¹ V/m² where it is small.", "Where the asymmetry is near 1, Vzz's sign and axis say little."]}, "run_times": {"this_property": ["r²SCAN single point with electric field gradients (6 atoms, 17×17×17 k-mesh): 30 s on 16 vCPUs (AMD EPYC).", "r²SCAN single point with electric field gradients (6 atoms, 2,048 k-points): 42 s on 4 vCPUs (AMD EPYC).", "r²SCAN single point (6 atoms, 10×10×10 k-mesh): 42 s on 4 vCPUs (AMD EPYC).", "Together these used 14 vCPU-minutes."]}}